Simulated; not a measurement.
{"material": "amorphous SiO₂/largely crystalline HfO₂ with an oxide layer of 75% V and 25% Mg", "family": "dipole layers between amorphous silica and largely crystalline hafnia", "design": {"dopant": "Mg", "codopant": "V", "share": 75}, "added_cations_1e14_per_cm2": {"Mg": 1.81, "V": 5.44}, "method": "Learned potentials made this structure. NEP89 quenched the two films, and PET-MAD relaxed them, and then, with every mass set to 25 u, melted the middle of the stack at 5000 K, held it at 3200 K for 4.5 ps, cooled it to 1400 K in 9 ps and then to 100 K, and relaxed it. r²SCAN at 500 eV (PAW, Γ point, dipole correction) then relaxed it for up to 12 steps, towards 0.12 eV/Å. Atoms tagged 0 stayed where the potentials put them, and those tagged 2 moved as one body. The undoped stacks' and crystalline oxides' values were calculated beforehand in the DFT code, with the same PAW files. A threshold shift is the vacuum step of a blank, which is the same stack with a layer of HfO₂, less this stack's.", "check_against_measurements": "This method missed its check: for six elements, differences between mean shifts were 0.32 V off, where 0.25 was allowed and predicting no change gives 0.44. That supports a large change's direction, and not its size. The other quantities are unchecked. No measured shift was compared for V.", "limits": "There is no silicon channel, gate metal or fixed charge, and the layer was put at the interface by hand. The potentials have no explicit long-range electrostatics. PET-MAD's energies favour large dipoles more than r²SCAN's do, so it probably exaggerates differences between layers. The slab's free faces can set its gap. The melt's height is fixed by an assumed volume for each oxide, which the added thickness mostly repeats.", "note": "This is one small glass. Its step scatters from glass to glass by 0.6 to 1.2 V, depending on the layer, so only the mean of many is a prediction. A state's shares are as the DFT code divides it among the atoms, and another division would give other shares.", "zero_of_the_shifts": "The blank only adds HfO₂ to HfO₂, which should shift nothing, yet its vacuum step lies 0.26 ± 0.05 V from that of the stack with no layer, for an unknown cause. So the zero of these shifts is unsure by about that much, and those from the blank were mostly more negative than the measured ones. This layer's mean shift is negative from the blank and positive from the stack with no layer, so the calculation doesn't show which way it moves a threshold.", "threshold_shift_of_all_cells_V": {"mean": -0.154, "standard_error": 0.07, "cells": 122, "mean_from_the_stack_with_no_layer": 0.121}, "r2SCAN": {"vacuum_step_hafnia_less_silica_eV": -1.792, "slab_gap_eV": 1.111, "highest_filled_state_shares": {"O": 0.95, "Si": 0.05, "Hf": 0.0, "V": 0.0, "Mg": 0.0}, "lowest_empty_state_shares": {"O": 0.25, "Si": 0.01, "Hf": 0.0, "V": 0.73, "Mg": 0.0}, "threshold_shift_V": 0.174, "largest_force_left_eV_per_angstrom": 0.104, "dopants": {"Mg": {"effective_coordination_number": 4.29, "oxygen_bond_angstrom": 2.04, "share_of_its_oxygens_on_Si": 0.4, "share_of_its_oxygens_on_Hf": 0.5}, "V": {"effective_coordination_number": 3.84, "oxygen_bond_angstrom": 1.727, "share_of_its_oxygens_on_Si": 0.32, "share_of_its_oxygens_on_Hf": 0.36}}, "Si_O_Si_bridges": 43, "oxygens_on_one_Si": 11, "O_O_bonds": 0}, "structure_from_the_learned_potentials": {"cell_angstrom": [10.5, 10.5, 29.0], "elements": "O O O O Si O Si O O O O O Si O O Si Si Si O Si Si O O O Si O Si O O Si O O O Si O O O O O Si Si O O Si O O O O O Si Si O O O O O O Si Si O Si O O O Si Si O O Si O O Si O O Hf Hf O O O O O O O O O Hf Hf O Hf O Hf Hf Hf Hf O O Hf O Hf O O O O O O O O Hf Hf O Hf Hf Hf O O O Hf O O O O O O Hf O Hf O O O O O O Hf Hf O O O Hf O O O O Hf Hf V V O O O O V O V O O O O O O O O Mg V O Mg O O V O", "tags": "1011000011011110101110010000111011011111000100010111010000001110010100101121121211222112121112222122121112122222112222212112111112122121111222121111111111111111111111111", "positions_angstrom": [[2.119, 7.322, 9.994], [8.443, 6.073, 7.558], [8.314, 7.495, 12.052], [7.9, 6.41, 14.781], [9.724, 2.888, 8.04], [2.887, 0.908, 7.744], [4.263, 3.494, 6.712], [10.034, 6.24, 5.548], [0.773, 9.268, 9.844], [0.236, 5.677, 14.04], [4.219, 4.968, 6.045], [9.69, 6.749, 9.819], [3.507, 1.85, 9.033], [4.713, 7.502, 10.126], [4.495, 3.513, 12.045], [7.697, 0.242, 5.569], [0.265, 0.313, 12.792], [8.454, 5.959, 5.925], [7.218, 0.938, 10.979], [3.266, 3.865, 11.12], [3.616, 6.871, 15.681], [3.634, 6.554, 7.907], [2.22, 6.694, 5.742], [9.781, 1.151, 11.798], [1.938, 1.7, 6.658], [7.77, 4.581, 5.335], [6.352, 8.117, 5.829], [4.83, 7.526, 5.685], [7.756, 5.044, 9.938], [5.895, 0.198, 10.428], [8.049, 3.088, 11.683], [3.028, 2.708, 5.956], [8.905, 8.912, 8.758], [8.978, 5.566, 8.969], [8.655, 2.882, 6.852], [9.126, 2.041, 9.357], [5.204, 9.8, 11.575], [6.968, 5.219, 12.603], [2.693, 2.526, 10.308], [8.604, 1.769, 10.885], [7.491, 9.409, 8.212], [9.236, 10.458, 5.126], [0.541, 7.594, 7.643], [1.606, 8.521, 11.129], [6.641, 9.567, 5.097], [3.904, 3.24, 8.304], [10.012, 4.357, 8.674], [6.484, 9.66, 9.395], [6.643, 8.289, 7.412], [3.463, 6.615, 9.519], [8.029, 4.676, 11.506], [3.066, 8.356, 11.988], [7.672, 0.173, 7.203], [0.508, 7.554, 11.97], [0.144, 10.117, 7.41], [0.609, 8.67, 5.242], [5.844, 3.1, 6.541], [0.024, 8.908, 8.491], [0.727, 7.261, 6.043], [7.322, 1.73, 5.017], [9.728, 6.81, 11.431], [1.017, 1.268, 13.927], [3.526, 5.113, 10.13], [1.306, 0.767, 5.485], [0.179, 10.134, 5.78], [4.584, 8.297, 11.535], [0.671, 2.4, 7.458], [9.505, 5.262, 11.866], [3.73, 6.478, 6.309], [7.495, 7.1, 5.283], [4.794, 1.106, 9.67], [7.357, 3.101, 5.924], [0.033, 7.154, 18.28], [5.053, 0.096, 18.117], [7.425, 7.103, 23.555], [1.359, 3.608, 19.923], [0.143, 3.517, 18.282], [8.573, 1.854, 23.983], [2.038, 3.825, 14.837], [8.899, 3.605, 22.17], [8.075, 4.034, 19.158], [7.961, 2.225, 16.969], [3.323, 5.35, 23.98], [0.925, 3.601, 21.977], [0.886, 8.853, 23.935], [0.961, 0.239, 19.844], [9.364, 5.389, 18.251], [8.574, 8.852, 23.983], [6.224, 3.46, 19.811], [6.174, 3.606, 21.97], [9.027, 2.106, 18.708], [3.632, 1.648, 18.409], [1.121, 7.011, 19.941], [7.426, 3.604, 23.556], [3.329, 8.857, 23.979], [6.133, 8.855, 23.924], [4.765, 8.856, 22.45], [10.398, 5.168, 16.444], [10.017, 8.854, 22.461], [3.328, 1.854, 23.979], [0.072, 8.875, 20.214], [3.644, 3.604, 22.162], [8.09, 7.0, 17.982], [2.035, 4.478, 12.148], [2.475, 10.29, 18.581], [3.649, 7.104, 22.17], [2.842, 7.467, 19.082], [4.764, 1.856, 22.449], [7.428, 0.102, 23.556], [0.884, 1.855, 23.938], [10.016, 1.855, 22.462], [2.178, 3.602, 23.56], [6.177, 10.492, 19.861], [3.74, 1.649, 14.132], [8.898, 7.107, 22.164], [6.128, 5.355, 23.927], [2.178, 7.104, 23.56], [6.175, 7.102, 21.968], [0.927, 7.107, 21.976], [10.023, 0.293, 18.392], [3.648, 0.106, 22.163], [2.29, 1.826, 19.973], [5.776, 4.839, 17.676], [2.183, 0.103, 23.561], [7.707, 0.743, 14.72], [3.967, 8.877, 18.191], [7.951, 4.783, 16.618], [10.298, 1.941, 20.367], [4.913, 1.851, 20.26], [0.881, 5.358, 23.928], [5.055, 5.06, 20.255], [8.571, 5.356, 23.979], [4.762, 5.353, 22.452], [3.904, 5.656, 18.708], [6.132, 1.857, 23.923], [4.802, 9.088, 20.262], [10.274, 5.375, 20.205], [9.181, 8.801, 18.288], [5.214, 7.245, 18.027], [8.901, 0.104, 22.17], [0.927, 0.103, 21.98], [6.176, 0.103, 21.97], [6.57, 6.42, 16.758], [10.012, 5.357, 22.455], [9.205, 5.124, 15.115], [7.092, 7.187, 13.234], [2.556, 1.8, 16.549], [3.056, 5.745, 16.753], [9.798, 9.851, 13.732], [7.16, 8.705, 14.052], [2.369, 1.98, 14.824], [5.525, 2.562, 17.923], [8.395, 9.828, 14.767], [5.526, 7.412, 12.583], [5.19, 6.639, 15.308], [7.7, 9.387, 19.352], [7.469, 1.683, 19.85], [1.34, 9.956, 12.041], [2.336, 5.35, 20.115], [3.39, 8.343, 16.294], [6.058, 3.29, 15.2], [1.719, 4.186, 16.823], [6.635, 3.303, 16.739], [2.831, 6.427, 14.258], [5.91, 3.626, 13.233], [9.007, 3.716, 14.442], [2.96, 3.693, 18.393], [1.786, 5.17, 13.707], [8.733, 9.264, 16.39]]}, "structure_after_r2SCAN": {"cell_angstrom": [10.5, 10.5, 29.0], "elements": "O O O O Si O Si O O O O O Si O O Si Si Si O Si Si O O O Si O Si O O Si O O O Si O O O O O Si Si O O Si O O O O O Si Si O O O O O O Si Si O Si O O O Si Si O O Si O O Si O O Hf Hf O O O O O O O O O Hf Hf O Hf O Hf Hf Hf Hf O O Hf O Hf O O O O O O O O Hf Hf O Hf Hf Hf O O O Hf O O O O O O Hf O Hf O O O O O O Hf Hf O O O Hf O O O O Hf Hf V V O O O O V O V O O O O O O O O Mg V O Mg O O V O", "tags": "1011000011011110101110010000111011011111000100010111010000001110010100101121121211222112121112222122121112122222112222212112111112122121111222121111111111111111111111111", "positions_angstrom": [[2.085, 7.188, 10.074], [8.443, 6.073, 7.558], [8.198, 7.405, 12.095], [8.274, 6.216, 14.656], [9.724, 2.888, 8.04], [2.887, 0.908, 7.744], [4.263, 3.494, 6.712], [10.034, 6.24, 5.548], [0.844, 9.23, 9.804], [0.554, 5.612, 13.881], [4.219, 4.968, 6.045], [9.633, 6.748, 9.844], [3.536, 1.823, 8.992], [4.656, 7.569, 10.09], [4.561, 3.414, 11.994], [7.697, 0.242, 5.569], [0.183, 0.267, 12.78], [8.454, 5.959, 5.925], [7.186, 0.95, 10.992], [3.374, 3.802, 11.031], [4.044, 6.582, 15.382], [3.634, 6.554, 7.907], [2.22, 6.694, 5.742], [9.75, 1.181, 11.803], [1.938, 1.7, 6.658], [7.77, 4.581, 5.335], [6.352, 8.117, 5.829], [4.83, 7.526, 5.685], [7.742, 5.018, 9.923], [5.892, 0.188, 10.408], [7.969, 3.081, 11.689], [3.028, 2.708, 5.956], [8.912, 8.922, 8.768], [8.97, 5.562, 8.966], [8.655, 2.882, 6.852], [9.108, 2.06, 9.364], [5.15, 9.836, 11.554], [6.913, 5.159, 12.59], [2.737, 2.468, 10.274], [8.577, 1.77, 10.878], [7.491, 9.409, 8.212], [9.236, 10.458, 5.126], [0.541, 7.594, 7.643], [1.561, 8.474, 11.136], [6.641, 9.567, 5.097], [3.904, 3.24, 8.304], [10.012, 4.357, 8.674], [6.528, 9.622, 9.437], [6.643, 8.289, 7.412], [3.457, 6.591, 9.518], [8.006, 4.673, 11.487], [3.021, 8.376, 11.988], [7.672, 0.173, 7.203], [0.413, 7.58, 11.972], [0.144, 10.117, 7.41], [0.609, 8.67, 5.242], [5.844, 3.1, 6.541], [0.024, 8.908, 8.491], [0.727, 7.261, 6.043], [7.322, 1.73, 5.017], [9.643, 6.814, 11.46], [0.953, 1.167, 13.948], [3.677, 5.091, 10.108], [1.306, 0.767, 5.485], [0.179, 10.134, 5.78], [4.528, 8.34, 11.505], [0.671, 2.4, 7.458], [9.47, 5.248, 11.886], [3.73, 6.478, 6.309], [7.495, 7.1, 5.283], [4.846, 1.088, 9.581], [7.357, 3.101, 5.924], [0.411, 6.888, 18.046], [5.449, -0.171, 17.857], [7.826, 6.827, 23.296], [1.757, 3.351, 19.677], [0.544, 3.251, 18.039], [8.974, 1.577, 23.723], [2.298, 3.588, 14.598], [9.3, 3.328, 21.91], [8.48, 3.751, 18.933], [8.384, 2.005, 16.708], [3.723, 5.073, 23.721], [1.326, 3.324, 21.718], [1.287, 8.576, 23.676], [1.356, -0.028, 19.586], [9.755, 5.122, 18.012], [8.975, 8.575, 23.724], [6.632, 3.193, 19.557], [6.574, 3.329, 21.711], [9.432, 1.833, 18.443], [4.019, 1.387, 18.169], [1.52, 6.739, 19.686], [7.826, 3.327, 23.297], [3.729, 8.58, 23.72], [6.533, 8.578, 23.665], [5.165, 8.579, 22.19], [10.762, 4.912, 16.224], [10.417, 8.578, 22.201], [3.728, 1.578, 23.72], [0.471, 8.607, 19.967], [4.045, 3.327, 21.903], [8.464, 6.738, 17.782], [2.077, 4.375, 11.966], [2.87, 10.032, 18.314], [4.05, 6.828, 21.91], [3.213, 7.196, 18.767], [5.165, 1.579, 22.19], [7.829, -0.174, 23.297], [1.284, 1.579, 23.678], [10.417, 1.578, 22.202], [2.579, 3.326, 23.3], [6.557, 10.21, 19.611], [3.725, 1.26, 13.796], [9.298, 6.83, 21.905], [6.529, 5.078, 23.668], [2.579, 6.827, 23.301], [6.576, 6.826, 21.709], [1.328, 6.83, 21.717], [10.414, 0.014, 18.15], [4.049, -0.17, 21.904], [2.682, 1.561, 19.717], [6.187, 4.582, 17.467], [2.584, -0.173, 23.302], [7.481, 0.485, 14.78], [4.35, 8.611, 17.906], [8.332, 4.522, 16.415], [10.696, 1.67, 20.109], [5.306, 1.578, 19.998], [1.281, 5.082, 23.669], [5.444, 4.783, 20.002], [8.971, 5.08, 23.72], [5.162, 5.077, 22.192], [4.311, 5.39, 18.454], [6.533, 1.58, 23.664], [5.176, 8.808, 19.988], [10.687, 5.094, 19.959], [9.54, 8.529, 18.129], [5.602, 6.987, 17.74], [9.302, -0.173, 21.911], [1.327, -0.174, 21.721], [6.576, -0.174, 21.711], [6.999, 6.163, 16.529], [10.413, 5.08, 22.196], [9.54, 4.947, 14.89], [6.952, 7.003, 13.272], [2.836, 1.597, 16.335], [3.514, 5.453, 16.46], [9.661, 9.803, 13.641], [7.133, 8.423, 14.251], [2.481, 1.723, 14.632], [5.915, 2.297, 17.658], [8.337, 9.657, 14.765], [5.487, 7.439, 12.519], [5.63, 6.316, 14.963], [8.111, 9.072, 19.267], [7.854, 1.392, 19.539], [1.263, 9.933, 12.018], [2.739, 5.093, 19.86], [3.844, 8.06, 15.988], [6.378, 3.081, 14.984], [2.098, 3.918, 16.594], [7.022, 3.048, 16.496], [3.212, 6.192, 13.989], [6.109, 3.342, 13.034], [9.314, 3.564, 14.167], [3.365, 3.437, 18.147], [2.048, 4.99, 13.551], [8.867, 9.14, 16.337]]}, "run_times": ["melt and quench of 2 cells with the learned potential PET-MAD, 64 runs (169 atoms): 4,422 to 5,879 s each on 4 vCPUs (AMD EPYC).", "r²SCAN relaxation, 128 runs (169 atoms): 109 to 1,428 s each on 16 vCPUs (AMD EPYC, Intel Xeon).", "HSE06 single point, 4 runs (169 atoms): 686 to 1,022 s each on 16 vCPUs (AMD EPYC)."]}